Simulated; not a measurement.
{"formula": "NaCl", "space_group": "Fm-3m", "property": "the elastic constants, and the bulk, shear and Young's moduli", "method": {"name": "small strains, starting from the crystal as relaxed in MS2", "program": "VASP 6.6.1", "run_in": "MS2", "as_run": ["VASP strained the relaxed crystal, in MS2."], "in_general": "The cell is strained slightly along each independent direction, its atoms are relaxed, and the elastic constants are read from the stresses, in the ground state's own method and magnetic order. The moduli are Hill's means for a dense polycrystal at 0 K. They say how a perfect crystal gives at first, and nothing of when it yields or breaks. Our DFT code, VASP or ABINIT gives the forces and stresses, and our own scripts fit the constants to them. Outside our DFT code they also relax the atoms, and they correct VASP's stress for its cutoff."}, "notes": ["VASP strained the relaxed crystal, in MS2."], "values": {"bulk_modulus_in_GPa": 29, "shear_modulus_in_GPa": 18, "Young's_modulus_in_GPa": 44}, "structure": {"cell": {"a": 5.587}, "sites": [["Na", "4a", 0, 0, 0], ["Cl", "4b", 0.5, 0.5, 0.5]], "relaxed_in": "MS2", "starting_structure": "a measured one from the Crystallography Open Database"}, "notes_on_the_results": {"notes": ["Elastic constants in GPa (atoms relaxed under strains of about 1%): C₁₁ = 60.9, C₁₂ = 12.9, C₄₄ = 14.6.", "A polycrystal, by Hill's mean: bulk modulus 28.9 GPa, shear modulus 17.9 GPa, Young's modulus 44.4 GPa, Poisson's ratio 0.24."]}, "run_times": {"this_calculation": ["The learned potential PET-OMat, finite-difference Hessian to precondition DFT's relaxation, 2 runs (2 atoms): 1 s each on 4 vCPUs (AMD EPYC).", "VASP, MS2 relaxation in a fixed cell for the elastic constants, 2 runs (2 atoms, 432 k-points, 1 step): 50 to 56 s each on 4 vCPUs (AMD EPYC).", "Together these used 7.2 vCPU-minutes."]}}